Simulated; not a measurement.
{"formula": "Cd3AsIBr2", "space_group": "Pm", "property": "Bader charges", "method": {"name": "r²SCAN+rVV10, with Bader's analysis of the density", "program": "our DFT code", "known_error": "In our tests on over 100 crystals, our DFT code's and VASP's mean charges of an element differed by 0.01 e in the median, and by about 0.3 e at most, in perchlorates, where our DFT code's match a calculation with all the electrons."}, "notes": ["Sites are numbered by element in the order of the structure's list, and are given only where an element's atoms differ by 0.05 e or more.", "A Bader charge is not an oxidation state: in a salt it's usually smaller, and in an alloy it also counts how the atoms share the space.", "Our own script averages the atoms' charges, and gives any maximum of the density on a bond between two like atoms of a non-metal or metalloid to those atoms.", "The values leave out spin–orbit coupling.", "The remaining notes are on the crystal's structure and ground state.", "The gap in r²SCAN+rVV10 is typically 20 to 30% too narrow, by our tests."], "caution": "The crystal's structure or ground state is in some doubt; see the notes after the results.", "structure": {"cell": {"a": 7.165, "b": 4.534, "c": 7.121, "beta": 101}, "sites": [["Cd", "1a", 0, 0, 0], ["Cd", "1a", 0.5337, 0, 0.2027], ["Cd", "1b", 0.1478, 0.5, 0.4541], ["As", "1a", 0.2218, 0, 0.3243], ["I", "1a", 0.6185, 0, 0.8304], ["Br", "1b", 0.1384, 0.5, 0.8329], ["Br", "1b", 0.7367, 0.5, 0.3505]], "relaxed_in": "r²SCAN+rVV10", "starting_structure": "a calculated one, made by putting other elements into a structure from the Materials Project or the Crystallography Open Database and relaxing it with the learned potential PET-OMat"}, "values": {"mean_charges_e": {"Cd": 0.76, "As": -0.67, "I": -0.39, "Br": -0.6}, "charges_of_unlike_sites_e": {"Cd1": 0.75, "Cd2": 0.8, "Cd3": 0.72}, "mean_basin_volumes_Å3": {"Cd": 23.1, "As": 31.4, "I": 49.4, "Br": 38.2}}, "ground_state": {"method": "r²SCAN+rVV10", "program": "our DFT code", "energy_above_hull_meV_per_atom": 34, "magnetic_order": "none"}, "notes_on_the_results": {"notes": ["The remaining notes are on the crystal's structure and ground state.", "The crystal's relaxation moved far from the starting structure."]}, "run_times": {"this_property": ["Our DFT code, r²SCAN+rVV10 single point with Bader charges (7 atoms, 168 k-points): 21 s on 4 vCPUs (AMD EPYC)."]}}